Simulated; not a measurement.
{"what": "The passage of one W atom through monolayer 1H-MoSe₂ with one Mo vacancy.", "series": ["Metals through monolayer 1H-MoSe₂ with one Mo vacancy (the metal changes)", "W through openings in monolayer 1H-MoSe₂ (the opening changes)", "W through sheets with one metal vacancy (the sheet changes)"], "method": "Plane-wave PAW DFT in our DFT code, with a smooth cutoff about 450 eV, Gaussian smearing of 0.01 eV, a dipole correction and a search for lower electronic states at each minimum and top. Structures, and every value that names no other method, are from r²SCAN+rVV10 on Γ alone, at its own lattice constant. The values of HSE06+rVV10, rev-vdW-DF2, RPBE are single points at those structures, and not their own minima or saddles. HSE06's rVV10 has our DFT code's own fitted damping. RPBE has no dispersion. Each value under energies includes the change that r²SCAN+rVV10 gave on a Γ-centred 3×3 k-mesh. The periodic cell is neutral, with one guest, and the sheet free-standing, with no substrate, metal film or field. Energies are static, with no zero-point or thermal terms, and with collinear spin and no spin–orbit coupling.", "search": "The learned potential PET-MAD-S 1.6 proposed the structures: it dropped the atom on up to ten spots of each face (or of one, where they're alike) and put it at 16 random places in the sheet, all within 2.5 Å of the defect's middle. The minima and tops given here were then relaxed in r²SCAN+rVV10, with every atom free and the cell fixed, the tops by a climbing elastic band. The atom was also dropped into the widest channel in r²SCAN+rVV10 itself. The path is the lowest over all those hops, which may be joined through copies by symmetry. Hops that looked far lower than the highest weren't climbed. No path was tried on which the atom stays behind in place of one of the sheet's, so a lower route may exist.", "lab_check": "The barriers are unchecked, as we found no measured one for a metal's passage through a known opening. Against related measurements, mostly on supported sheets or bulk crystals, r²SCAN+rVV10 missed two of our marks. Taking a top under the free atom's energy plus 0.3 eV as passable, it gave 4 of 5 reported outcomes (3 of them inferred with DFT's help), but not the only one that was blocked, Au at bilayer silica. For K on graphene it gave a binding 46% (0.46 eV) stronger, and a height just over 7% lower, than those on graphite, against marks of 25% and 7%. It met our marks on 6 bond lengths in graphene's holes (1.2% off on average; 4 are EXAFS fits of N-doped carbon powders) and on adatoms' sites and magnetism (5 of 6 right, but not Co's site).", "known_errors": "The search can miss a lower path or minimum. A second one, with other random starts and twice the effort, moved 5 of 58 random cases' barriers by over 0.1 eV: one down by 0.4 eV (53%), and four up by 8 to 14%. Another learned potential led DFT to a barrier over 0.1 eV lower in 2 of 27 (by 4 to 5%), and to such a deeper minimum in 1 of 28 (by 7% of its binding). Cells about twice as large moved 10 barriers by 0.05 eV on average (1.5% of their mean, but 45% of the smallest), and their binding energies by up to 7%, though the cases that depend most on the k-mesh weren't among them. In 4 cases VASP, on the same structures, differed by up to 0.02 eV in the barrier (at most 8%) and up to 0.13 eV in the binding energy (29% of that one).", "definitions": "A minimum counts if the guest has pulled none of the sheet's atoms from its place and lies within 3.3 Å of the defect's axis, or else only where no other was found. A landing is the lowest such one that an atom dropped from that side relaxed into, which can lie within the sheet, or at which the proposed paths stopped at over 2.2 Å from the middle on that side, if the way from there has the same top. A barrier is the path's top over that landing, so it leaves out the energy to get away again afterwards. The binding energy is the free atom's and the empty sheet's, less that of the deepest minimum that counts, which needn't lie on the path. A height is over the sheet's middle plane, as that lies about the atom. The solid metal is bcc W.", "empty_sheet": {"cell": "Mo26Se54", "unstrained_lattice_constant_A": 3.304, "faces_are_alike": true, "widest_straight_channel_radius_to_the_nuclei_A": 1.9, "cell_moment_muB": {"r²SCAN+rVV10": 4.0, "HSE06+rVV10": 4.0, "rev-vdW-DF2": 4.0, "RPBE": 4.0}, "highest_filled_and_lowest_empty_level_from_the_upper_vacuum_eV": {"r²SCAN+rVV10": [-5.33, -4.96], "HSE06+rVV10": [-5.62, -4.79]}, "about": "This is the lowest form that was found from starts near the plain cut. One whose atoms have hopped to other sites could be lower.", "largest_move_as_the_opening_relaxed_A": 0.11}, "free_atom_moment_muB": {"r²SCAN+rVV10": 6.0, "HSE06+rVV10": 6.0, "rev-vdW-DF2": 6.0, "RPBE": 6.0}, "outcome": "From above the atom relaxes as far as it does from below, so no barrier was found on the way in. What holds it back is the depth of its minimum. Another drop stopped further out, at a height of 2.9 Å and 11.0 eV higher in r²SCAN+rVV10, and the hop in from there wasn't climbed. In r²SCAN+rVV10 the opening holds the atom 12.5 eV more tightly than the perfect sheet does, so getting away costs more than passing.", "energies": {"barrier_from_above_eV": {"r²SCAN+rVV10": 0.0}, "binding_energy_eV": {"r²SCAN+rVV10": 14.09, "HSE06+rVV10": 14.73, "rev-vdW-DF2": 14.26, "RPBE": 13.03}, "deepest_minimum_over_the_solid_metal_eV": {"r²SCAN+rVV10": -5.73}, "deepest_minimum_over_an_adatom_on_the_perfect_sheet_eV": {"r²SCAN+rVV10": -12.5, "HSE06+rVV10": -13.17, "rev-vdW-DF2": -12.52, "RPBE": -12.06}}, "agreement": {"binding_energy": "The 4 functionals span 1.70 eV (12% of r²SCAN+rVV10's value), and agree on the sign."}, "landing_from_above": {"height_A": 0.0, "nearest_neighbours_A": {"Se": [2.53, 2.53, 2.53, 2.53, 2.53, 2.53], "Mo": [3.31, 3.31, 3.31, 3.31, 3.31, 3.31]}, "guest_hirshfeld_moment_muB": 0.0, "guest_bader_charge_e": 1.2, "largest_move_of_a_sheet_atom_A": 0.11, "cell_moment_muB": {"r²SCAN+rVV10": 0.0, "HSE06+rVV10": 0.0, "rev-vdW-DF2": 0.0, "RPBE": 0.0}, "highest_filled_and_lowest_empty_level_from_the_upper_vacuum_eV": {"r²SCAN+rVV10": [-5.57, -4.01], "HSE06+rVV10": [-5.8, -3.87]}}, "structures": {"about": "Cartesian positions in Å, from r²SCAN+rVV10, of the guest and of 24 of the sheet's atoms about its way.", "cell": [[14.866, 8.583, 0.0], [-14.866, 8.583, 0.0], [0.0, 0.0, 17.0]], "empty": ["Mo 3.31 0.01 0.00", "Se 4.94 -0.96 1.66", "Se 4.94 -0.96 -1.66", "Se -3.25 1.88 1.64", "Se -3.25 1.88 -1.64", "Se 1.57 -0.91 1.59", "Se 1.57 -0.91 -1.59", "Mo -1.61 2.92 0.00", "Se 0.03 1.91 1.59", "Se 0.03 1.91 -1.59", "Se -1.64 4.80 1.67", "Mo 1.69 2.92 0.00", "Se 3.31 1.91 1.66", "Se 3.31 1.91 -1.66", "Mo -1.68 -2.93 0.00", "Se 0.00 -3.82 1.66", "Se 0.00 -3.82 -1.66", "Mo 1.65 -2.88 0.00", "Se 3.30 -3.80 1.66", "Se 3.30 -3.80 -1.66", "Se -4.98 -0.98 1.67", "Mo -3.33 -0.07 0.00", "Se -1.64 -0.98 1.59", "Se -1.64 -0.98 -1.59"], "landing_from_above": ["W 0.00 0.00 0.00", "Mo 3.31 0.00 0.00", "Se 4.95 -0.95 1.66", "Se 4.95 -0.95 -1.66", "Se -3.31 1.91 1.66", "Se -3.31 1.91 -1.66", "Se 1.65 -0.95 1.66", "Se 1.65 -0.95 -1.66", "Mo -1.66 2.86 0.00", "Se 0.00 1.91 1.66", "Se 0.00 1.91 -1.66", "Se -1.65 4.77 1.66", "Mo 1.66 2.86 0.00", "Se 3.31 1.91 1.66", "Se 3.31 1.91 -1.66", "Mo -1.65 -2.86 0.00", "Se 0.00 -3.82 1.66", "Se 0.00 -3.82 -1.66", "Mo 1.65 -2.86 0.00", "Se 3.30 -3.81 1.66", "Se 3.30 -3.81 -1.66", "Se -4.95 -0.95 1.66", "Mo -3.31 0.00 0.00", "Se -1.65 -0.95 1.66", "Se -1.65 -0.95 -1.66"]}, "run_times": ["relaxation with r²SCAN+rVV10 in our DFT code (3 atoms): 7 s on 8 vCPUs (AMD EPYC).", "starting structures, relaxed by the learned potential PET-MAD-S 1.6 (80 atoms): 45 s on 4 vCPUs (AMD EPYC).", "r²SCAN+rVV10 relaxations in our DFT code, with searches for lower electronic states, 25 runs (80 to 81 atoms): 198 to 1,607 s each on 16 vCPUs (AMD EPYC).", "a search for resting places and paths, by the learned potential PET-MAD-S 1.6 (81 atoms): 304 s on 8 vCPUs (AMD EPYC).", "single points in our DFT code, with searches for lower electronic states, by r²SCAN+rVV10, rev-vdW-DF2, RPBE, 3 runs (1 to 81 atoms): 36 to 1,484 s each on 16 vCPUs (AMD EPYC).", "HSE06+rVV10 single point in our DFT code, started from r²SCAN+rVV10's, with searches for lower electronic states, 3 runs (1 to 81 atoms): 16 to 81 s each on one H200.", "r²SCAN+rVV10 relaxation of the solid metal in our DFT code (1 atoms): 9 s on 8 vCPUs (AMD EPYC)."]}